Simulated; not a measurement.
{"formula": "Lu0.125Sc0.875VO4", "space_group": "I4_1/amd", "property": "random alloy", "of": {"alloy": "Lu1-xScxVO4", "x": 0.875}, "method": {"name": "r²SCAN on a special quasirandom cell of 96 atoms, at 0 K and without the entropy of mixing; the gap is HSE06's without spin–orbit coupling, self-consistent on one k-point, plus what a dense mesh adds in the end members, and with degenerate band edges averaged", "program": "The DFT code, and icet 4.0 for the arrangement"}, "notes": ["In our tests two codes' mixing energies differed by up to 1.3 meV per atom, which here would be 0.07 eV in the interaction parameter.", "The cell holds only 2 Lu atoms, so it is a rough stand-in for a random alloy, above all for the bowing.", "The distances are means over each shared site's 8 nearest atoms.", "The formation energy is relative to hcp Lu (ferromagnetic in r²SCAN, unlike the real metal; the moments lower that metal by about 25 meV per Lu atom), hcp Sc (ferromagnetic in r²SCAN, unlike the real metal; the moments lower that metal by about 40 meV per Sc atom), bcc V and O₂ molecules."], "values": {"band_gap_eV": 4.19, "band_gap_with_spin_orbit_eV": 4.19, "gap_type": "direct", "valence_top_at": "Γ", "conduction_bottom_at": "Γ", "bowing_at_this_x_eV": 0.09, "end_members_gaps_in_this_structure_eV": {"LuVO4": 4.48, "ScVO4": 4.16}, "mixing_energy_meV_per_atom": 1.8, "interaction_parameter_eV_per_shared_site": 0.099, "formation_energy_eV_per_atom": -3.15, "density_g_per_cm3": 4.11, "volume_Å3_per_atom": 11.85, "volume_above_vegards_law_percent": 0.0, "mean_nearest_neighbour_distances_Å": {"Lu–O": 2.31, "Sc–O": 2.25}}, "structure": {"origin_choice": 2, "cell": {"a": 6.812, "c": 6.128}, "sites": [[{"Lu": 0.125, "Sc": 0.875}, "4a", 0, 0.75, 0.125], ["V", "4b", 0, 0.25, 0.375], ["O", "16h", 0, 0.0579, 0.1973]], "relaxed_in": "r²SCAN", "starting_structure": "one between the relaxed LuVO4 and ScVO4, both begun in the structure of LuVO4, which is a measured one from the Crystallography Open Database"}, "ground_state": {"method": "r²SCAN", "program": "dft", "energy_above_hull_meV_per_atom": 2}, "notes_on_the_results": {"notes": ["The structure is the supercell's average, in LuVO4's symmetry, and the atoms lie up to 0.08 Å from its sites. A learned potential took the relaxation's first steps, and DFT finished it."], "on_the_method": {"known_error": "In our tests on 35 oxides of early transition metals to which it gave over 4 eV, HSE06's gap was always wider than the measured one, mostly an edge of absorption, by 1.0 eV on average."}}, "run_times": {"this_property": ["r²SCAN single point, 2 runs (12 atoms): 7 s (4×4×4 k-mesh, spin-polarised) and 7 s (256 k-points) on 4 vCPUs.", "r²SCAN relaxation (12 atoms, 4×4×4 k-mesh, 5 steps): 8 s on 4 vCPUs (AMD EPYC 9R45).", "r²SCAN single point with band energies, 2 runs (12 atoms, 4×4×4 k-mesh): 4 s (bands at 4 k-points) and 6 s (bands at 60 k-points) on 4 vCPUs (AMD EPYC).", "The learned potential PET-OMat, first guess at the structure, which DFT may not use (12 atoms): 9 s on 4 vCPUs (AMD EPYC).", "r²SCAN single point, 4 runs (12 atoms): from 6 s (4×4×4 k-mesh) to 10 s (256 k-points) on 4 vCPUs (AMD EPYC), summing to 31 s.", "r²SCAN relaxation (12 atoms, 4×4×4 k-mesh, 6 steps): 9 s on 4 vCPUs (AMD EPYC).", "r²SCAN relaxation (96 atoms, 2×2×2 k-mesh, 4 steps): 43 s on 16 vCPUs (AMD EPYC).", "r²SCAN single point with band energies, 5 runs: from 5 s (12 atoms, 2×2×2 k-mesh, bands at 1 k-point) to 39 s (96 atoms, 1 k-point, bands at 1 k-point) on 4 vCPUs (AMD EPYC), summing to 66 s.", "The learned potential PET-MAD, relaxations of the shaken end members, with the choice of their supercell (96 atoms): 54 s on 4 vCPUs (AMD EPYC).", "HSE06 single point with band energies, 4 runs (12 atoms, bands at 1 k-point): from 7 s (32 k-points) to 12 s (2×2×2 k-mesh) on 16 vCPUs (AMD EPYC), summing to 39 s.", "icet and the learned potential PET-MAD, search for a special quasirandom structure, and its relaxation to start DFT from (96 atoms): 36 s on 4 vCPUs (AMD EPYC).", "r²SCAN+SOC single point with band energies, 2 runs (12 atoms, 2×2×2 k-mesh, bands at 1 k-point): 7 to 8 s each on 4 vCPUs (AMD EPYC).", "HSE06 single point with unfolded bands (96 atoms, 1 k-point, bands at 1 k-point): 8.5 min on 16 vCPUs (AMD EPYC).", "Together these used 2.9 vCPU-hours.", "Its runs, timed or not, include those on its pure end members."]}}